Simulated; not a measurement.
{"formula": "NH4(C2HO4)(C2H2O4)·2H2O", "space_group": "P-1", "property": "effective masses", "method": {"name": "r²SCAN+rVV10 without spin–orbit coupling or phonons, as the bare bands' conductivity masses, averaged over each edge's carriers at 300 K", "program": "The DFT code and BoltzTraP2 26.3.1"}, "notes": ["A carrier's mass is the harmonic mean over directions.", "The distance to the next band is the least at one k-point, among the states within 0.1 eV of the edge.", "A density-of-states mass gives the effective density of states at 300 K, and can lie under the conductivity mass where a band isn't parabolic.", "Values are capped at 50 mₑ. A heavier mass is only rough, and the interpolation's noise can make it far too light.", "Coordinates of k are in the reciprocal axes of the conventional cell.", "The remaining notes are on the crystal's structure and ground state.", "In a crystal of molecules, the gap in r²SCAN+rVV10 was typically 35 to 45% narrower than by G₀W₀ in our tests."], "structure": {"cell": {"a": 6.034, "b": 7.142, "c": 10.324, "alpha": 95.76, "beta": 99.48, "gamma": 94.74}, "sites": [["C", "2i", 0.0042, 0.0484, 0.4368], ["C", "2i", 0.0832, 0.5097, 0.5659], ["C", "2i", 0.2273, 0.9297, 0.9579], ["C", "2i", 0.2514, 0.8211, 0.0813], ["H", "2i", 0.1315, 0.4251, 0.7464], ["H", "2i", 0.1656, 0.93, 0.7403], ["H", "2i", 0.2366, 0.5129, 0.9267], ["H", "2i", 0.2339, 0.2925, 0.2816], ["H", "2i", 0.2651, 0.2974, 0.8886], ["H", "2i", 0.2932, 0.4693, 0.1913], ["H", "2i", 0.3314, 0.2445, 0.1417], ["H", "2i", 0.3542, 0.6981, 0.4381], ["H", "2i", 0.3585, 0.8506, 0.2725], ["H", "2i", 0.4087, 0.2017, 0.5707], ["H", "2i", 0.5002, 0.3671, 0.2768], ["O", "2i", 0.0074, 0.4204, 0.654], ["O", "2i", 0.1667, 0.0063, 0.6552], ["O", "2i", 0.1623, 0.1655, 0.4314], ["O", "2i", 0.1749, 0.8278, 0.8487], ["O", "2i", 0.2124, 0.6484, 0.0701], ["O", "2i", 0.2622, 0.1059, 0.9769], ["O", "2i", 0.2664, 0.6044, 0.5784], ["O", "2i", 0.2757, 0.4229, 0.8571], ["O", "2i", 0.3155, 0.9292, 0.1918], ["O", "2i", 0.4456, 0.7475, 0.3768], ["N", "2i", 0.3394, 0.3439, 0.2225]], "relaxed_in": "r²SCAN+rVV10", "starting_structure": "a measured one from the Crystallography Open Database"}, "values": {"electron_mass_mₑ": 6.3, "electron_masses_by_direction_mₑ": {"along b": 2.2, "at 5° from a": 46, "normal to the ab plane": "over 50"}, "electron_density_of_states_mass_mₑ": 8.8, "effective_density_of_conduction_states_at_300_K_per_cm3": 6.5e+20, "conduction_bottom_at": "zone-boundary point k = (0.5, 0, −0.5)", "distance_to_the_next_conduction_band_eV": 0.3, "hole_mass_mₑ": 17, "hole_masses_by_direction_mₑ": {"at 13° from [1−11]": 10, "at 12° from [111]": 14, "at 20° from a": "over 50"}, "hole_density_of_states_mass_mₑ": 11, "effective_density_of_valence_states_at_300_K_per_cm3": 9.5e+20, "valence_top_at": "zone-boundary point k = (0.5, 0, 0)", "distance_to_the_next_valence_band_eV": 0.0}, "ground_state": {"method": "r²SCAN+rVV10", "program": "dft", "energy_above_hull_meV_per_atom": 48, "magnetic_order": "none"}, "notes_on_the_results": {"notes": ["The conduction band comes within 0.02 eV of its bottom at the zone-boundary point k = (0.5, 0, 0) too.", "Electrons, whose edge lies at the zone-boundary point k = (0.5, 0, −0.5): 2.19 mₑ along b, 45.7 at 5° from a and 4500 normal to the ab plane, with a harmonic mean of 6.27. Their band comes within 0.02 eV of that edge at the zone-boundary point k = (0.5, 0, 0), where the gap counts as direct. Their density-of-states mass, with all bands and valleys, is 8.75 mₑ. At the edge's own wavevector, the next band lies 0.42 eV higher. Among the states within 0.1 eV of the edge, that vertical distance falls to about 0.30 eV.", "Holes, whose edge lies at the zone-boundary point k = (0.5, 0, 0): 10.1 mₑ at 13° from [1−11], 14.5 at 12° from [111] and 82 at 20° from a, with a harmonic mean of 16.6. Their density-of-states mass, with all bands and valleys, is 11.3 mₑ. At the edge's own wavevector, the next band lies 0.07 eV lower. Among the states within 0.1 eV of the edge, that vertical distance falls to zero.", "The remaining notes are on the crystal's structure and ground state.", "Its volume ends 7% smaller than in the measured structure from which it began. The calculation leaves out thermal and zero-point expansion."], "on_the_method": {"known_error": "We have no test on crystals of molecules or on bands as narrow as its electrons' and holes', whose masses depend strongly on the functional, and whose real carriers often hop as small polarons."}}, "run_times": {"this_property": ["r²SCAN+rVV10 single point with band energies, 4 runs (52 atoms, 24 k-points): from 14 s (bands at 71 k-points) to 39 s (bands at 320 k-points) on 16 vCPUs, summing to 1.7 min.", "BoltzTraP2, band interpolation and Boltzmann transport (52 atoms, 7 bands, 328 irreducible k-points): 4 s on 4 vCPUs (AMD EPYC).", "Together these used 28 vCPU-minutes."]}}